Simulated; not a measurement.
{"formula": "FeSn2O2Cl2", "space_group": "C2/m", "property": "relaxed structure and formation energy", "method": {"name": "r²SCAN+U+rVV10 (U = 2.5 eV on Fe)", "program": "dft", "known_error": "On oxides and halides with a U in our tests, it missed measured formation enthalpies by 0.03 eV per atom and volumes by 2% on average. Its competing phases and elements may have used any of our builds. Put on one zero, their energies agreed within 0.13 meV per atom in nine of ten, but about one magnetic run in fifty ended in another state."}, "notes": ["A learned potential took the relaxation's first steps, and DFT finished it. No distortion of lower symmetry was looked for, except any that an order of spins or orbitals brings, so the crystal may be unstable against one.", "The values with spin–orbit coupling rest on a further run, with no atom moved and the spins started along c. All the others leave it out.", "The hull is built from a list of measured and predicted phases of these elements, in the same method. Most of those were relaxed by a learned potential and then loosely by DFT, which in a few left the potential's cell as it was.", "The energies of the metals with a U, and of O₂, F₂ and Cl₂, each have a shift that is fitted to measured formation enthalpies.", "Our list of phases has no other structure of this formula, so none was compared.", "Its gap is called direct or indirect in the zone of the magnetic cell, which is twice as large as the crystal's primitive cell and folds its bands.", "In our tests on oxides, the gap in r²SCAN with a U missed measured ones by 0.5 eV on average, and was about as often too wide as too narrow.", "r²SCAN+U+rVV10 can choose the wrong magnetic order, or give one to a crystal that really has none."], "caution": "Some of these results are doubtful; see the notes after them.", "structure": {"cell": {"a": 11.759, "b": 3.591, "c": 7.802, "beta": 124.32}, "sites": [["Fe", "2a", 0, 0, 0], ["Sn", "4i", 0.1844, 0, 0.7697], ["O", "4i", 0.1902, 0, 0.057], ["Cl", "4i", 0.4229, 0, 0.7256]], "relaxed_in": "r²SCAN+U+rVV10 (U = 2.5 eV on Fe)", "before_relaxation": {"source": "a calculated one from the Alexandria database", "space_group": "C2/m", "cell": {"a": 11.945, "b": 3.679, "c": 8.036, "beta": 122.13}, "sites": [["Fe", "2a", 0, 0, 0], ["Sn", "4i", 0.1907, 0, 0.7802], ["O", "4i", 0.1894, 0, 0.0565], ["Cl", "4i", 0.4337, 0, 0.7393]]}}, "values": {"formation_energy_eV_per_atom": -1.399, "energy_above_hull_meV_per_atom": 0, "band_gap_eV": 2.39, "gap_is_direct": false, "least_direct_gap_eV": 2.68, "density_g_per_cm3": 4.84, "volume_Å3_per_atom": 19.44, "magnetic_order": "antiferromagnetic", "kind_of_order_is_decided_in_this_method": true, "net_moment_μB_per_formula_unit": 0.0, "formation_energy_with_spin_orbit_eV_per_atom": -1.391, "band_gap_with_spin_orbit_eV": 2.38, "dimensions_of_bonding": 2, "is_polar": false, "nearest_neighbours_Å": {"Fe–O": 2.02, "Sn–O": 2.2, "Fe–Cl": 2.54}, "neighbours": {"Fe": "2 O at 2.02 Å (180° apart) and 4 Cl at 2.54 Å [FeO₂Cl₄ octahedron]", "Sn": "3 O (1 at 2.20 and 2 at 2.23 Å) and 1 Cl at 3.01 Å [SnO₃Cl, all to one side, with angles of 74, 76, 107 and 128°; 2 more Cl at 3.41 Å]", "O": "1 Fe at 2.02 Å and 3 Sn (1 at 2.20 and 2 at 2.23 Å)", "Cl": "2 Fe at 2.54 Å (90° apart) and 1 Sn at 3.01 Å"}, "shortest_distances_of_other_pairs_Å": {"Sn–Sn": 3.5, "Fe–Sn": 3.51, "Fe–Fe": 3.59}, "lowest_mixture_of_other_formulas": [{"formula": "FeCl2", "space_group": "C2/m", "share_of_atoms": 0.429, "formation_energy_eV_per_atom": -1.217, "structure_is_from": "the Materials Project"}, {"formula": "SnO2", "space_group": "P4_2/mnm", "share_of_atoms": 0.429, "formation_energy_eV_per_atom": -1.989, "structure_is_from": "the Materials Project"}, {"formula": "Sn", "share_of_atoms": 0.143}], "energy_above_that_mixture_meV_per_atom": -25}, "notes_on_the_results": {"notes": ["Through its 2 O and 4 Cl, Fe shares edges with 2 Fe and 4 Sn, and corners with 2 Sn. Through its 3 O and 1 Cl, Sn shares edges with 2 Fe and 2 Sn, and corners with 1 Fe and 2 Sn (Sn–O–Sn 107°).", "The strongest bonds, judged by their lengths, form layers, and the shortest contact between those is Sn–Cl at 3.77 Å.", "The formation energy is relative to Fe's fitted energy, grey Sn, O₂'s fitted energy and Cl₂'s fitted energy.", "Occupations of the d shells' natural orbitals, out of 1 for each spin, with U = 2.5 eV on Fe: Fe, majority 1.00 × 4, 0.98 and minority 0.99, 0.15, 0.08, 0.04 × 2.", "The electrons with a U may settle in several states, and this is the lowest that a search found in this cell."]}, "run_times": {"relaxation_and_ground_state": ["The learned potential PET-OMat, first guess at the structure, which DFT may not use (7 atoms): 11 s on 4 vCPUs (AMD EPYC).", "r²SCAN+U+rVV10 single point, 13 runs: from 9 s (7 atoms, 81 k-points, light settings) to 22 s (14 atoms, 40 k-points, spin-polarised, light settings) on 4 vCPUs (Intel Xeon), summing to 3.7 min.", "r²SCAN+U+rVV10 single point, 3 runs (spin-polarised, light settings): from 5 s (14 atoms, 40 k-points) to 30 s (28 atoms, 32 k-points) on 16 vCPUs, summing to 57 s.", "r²SCAN+U+rVV10 search for the lowest filling of the orbitals, 2 runs (spin-polarised, light settings): 31 s (14 atoms, 12 k-points) and 37 s (7 atoms, 24 k-points) on 4 vCPUs (Intel Xeon).", "r²SCAN+U+rVV10 relaxation, 4 runs (spin-polarised): from 18 s (14 atoms, 144 k-points, 2 steps) to 22 s (7 atoms, 81 k-points, 9 steps) on 16 vCPUs (Intel Xeon), summing to 78 s.", "r²SCAN+U+rVV10 single point with band energies, 4 runs (14 atoms, spin-polarised): from 7 s (24 k-points, bands at 13 k-points) to 25 s (144 k-points, bands at 48 k-points) on 16 vCPUs (Intel Xeon), summing to 74 s.", "r²SCAN+U+rVV10+SOC single point with band energies (14 atoms, 24 k-points, bands at 13 k-points): 22 s on 16 vCPUs (Intel Xeon).", "Together these used 82 vCPU-minutes."]}}